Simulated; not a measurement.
{"formula": "La2Pt4Zn3In", "space_group": "P-4m2", "property": "plasma frequency and Fermi velocity", "method": {"name": "r²SCAN", "program": "The DFT code and BoltzTraP2 26.3.1", "known_error": "In our tests on 28 metals, its plasma frequencies missed the measured ones by 13% in the median and were mostly too high, most of all in the magnets Fe and FeSn, at 1.7 and 2.6 times the measured."}, "notes": ["BoltzTraP2 interpolated the bands from 252 irreducible k-points. The sums over the Fermi surface are at 300 K, without spin–orbit coupling. The plasma frequency is Drude's, unscreened. All electrons are taken to have one mean free path λ, which isn't calculated. Correlations that make electrons heavier are left out."], "structure": {"cell": {"a": 4.247, "c": 11.074}, "sites": [["La", "2g", 0, 0.5, 0.2375], ["Pt", "1a", 0, 0, 0], ["Pt", "1b", 0.5, 0.5, 0], ["Pt", "2g", 0, 0.5, 0.6496], ["Zn", "1c", 0.5, 0.5, 0.5], ["Zn", "2g", 0, 0.5, 0.8753], ["In", "1d", 0, 0, 0.5]], "relaxed_in": "r²SCAN", "starting_structure": "a calculated one from the Alexandria database"}, "values": {"plasma_frequency_eV": 4.31, "rms_fermi_velocity_1e5_m_per_s": 5.54, "resistivity_times_mean_free_path_1e-16_ohm_m2": 15.3, "lowest_plasma_frequency_eV": 3.85, "highest_plasma_frequency_eV": 4.52, "resistivity_times_mean_free_path_along_best_axis_1e-16_ohm_m2": 13.7, "resistivity_times_mean_free_path_along_worst_axis_1e-16_ohm_m2": 20.0}, "ground_state": {"method": "r²SCAN", "program": "dft", "energy_above_hull_meV_per_atom": 41, "magnetic_order": "none"}, "notes_on_the_results": {"notes": ["The plasma frequency is 4.52 eV in the ab plane and 3.85 along c, with a root mean square of 4.31. On their own k-mesh, these sums have 0.46 states per eV and atom at the Fermi level.", "The resistivity times λ is 13.7 × 10⁻¹⁶ Ω m² in the ab plane and 20.0 along c, with a harmonic mean of 15.3."]}, "run_times": {"this_property": ["r²SCAN single point with band energies (10 atoms, 256 k-points, bands at 50 k-points): 34 s on 4 vCPUs (AMD EPYC).", "r²SCAN single point with band energies, 4 runs (10 atoms, 256 k-points): from 15 s (bands at 105 k-points) to 42 s (bands at 320 k-points) on 16 vCPUs (AMD EPYC), summing to 1.9 min.", "BoltzTraP2, band interpolation and Boltzmann transport, 3 runs (10 atoms, 10 bands): from 5 s (50 irreducible k-points) to 7 s (252 irreducible k-points) on 4 vCPUs (AMD EPYC), summing to 17 s.", "Together these used 33 vCPU-minutes."]}}